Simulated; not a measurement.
{"formula": "HfCuGeAs", "space_group": "P4/nmm", "property": "relaxed structure and formation energy", "method": {"name": "r²SCAN", "program": "dft", "known_error": "On compounds other than oxides and halides in our tests, it missed measured formation enthalpies by 0.06 eV per atom and volumes by 1.6% on average. Its competing phases and elements may have used any of our builds. Put on one zero, their energies agreed within 0.13 meV per atom in nine of ten, but about one magnetic run in fifty ended in another state."}, "notes": ["A learned potential took the relaxation's first steps, and DFT finished it. No distortion of lower symmetry was looked for, except any that an order of spins or orbitals brings, so the crystal may be unstable against one.", "The values with spin–orbit coupling rest on a further run, with no atom moved. All the others leave it out.", "The hull is built from a list of measured and predicted phases of these elements, in the same method. Most of those were relaxed by a learned potential and then loosely by DFT, which in a few left the potential's cell as it was.", "In our tests the cohesive energies of 22 transition metals missed by 0.4 eV per atom on average, and a compound carries its elements' errors in proportion.", "The states at the Fermi level are averaged over about 0.1 eV.", "Our list of phases has no other structure of this formula, so none was compared.", "The relaxed crystal is itself among the listed phases, one from the Materials Project."], "values": {"formation_energy_eV_per_atom": -0.556, "energy_above_hull_meV_per_atom": 19, "cohesive_energy_eV_per_atom": 4.81, "band_gap_eV": 0.0, "states_at_fermi_level_per_eV_per_atom": 0.13, "unenhanced_sommerfeld_coefficient_mJ_per_K2_per_mol_of_atoms": 0.3, "density_g_per_cm3": 9.89, "volume_Å3_per_atom": 16.35, "magnetic_order": "none", "formation_energy_with_spin_orbit_eV_per_atom": -0.554, "band_gap_with_spin_orbit_eV": 0.0, "states_at_fermi_level_with_spin_orbit_per_eV_per_atom": 0.12, "dimensions_of_bonding": 3, "is_polar": false, "nearest_neighbours_Å": {"Cu–As": 2.51, "Ge–Ge": 2.61, "Hf–As": 2.77}, "neighbours": {"Hf": "4 As at 2.77 Å, 4 Ge at 2.84 Å, 4 Cu at 3.23 Å and 4 Hf at 3.69 Å", "Cu": "4 As at 2.51 Å, 4 Cu at 2.61 Å and 4 Hf at 3.23 Å [CuAs₄ tetrahedron, angles 95 to 117°]", "Ge": "4 Ge at 2.61 Å and 4 Hf at 2.84 Å", "As": "4 Cu at 2.51 Å and 4 Hf at 2.77 Å"}, "lowest_mixture_of_other_formulas": [{"formula": "HfAs", "space_group": "P6_3/mmc", "share_of_atoms": 0.5, "formation_energy_eV_per_atom": -1.151, "structure_is_from": "the Materials Project"}, {"formula": "Cu", "share_of_atoms": 0.25}, {"formula": "Ge", "share_of_atoms": 0.25}], "energy_above_that_mixture_meV_per_atom": 19}, "structure": {"origin_choice": 2, "cell": {"a": 3.688, "c": 9.619}, "sites": [["Hf", "2c", 0.25, 0.25, 0.2756], ["Cu", "2a", 0.75, 0.25, 0], ["Ge", "2b", 0.75, 0.25, 0.5], ["As", "2c", 0.25, 0.25, 0.8229]], "relaxed_in": "r²SCAN", "before_relaxation": {"source": "a calculated one from the Materials Project", "space_group": "P4/nmm", "origin_choice": 2, "cell": {"a": 3.733, "c": 9.495}, "sites": [["Hf", "2c", 0.25, 0.25, 0.2731], ["Cu", "2a", 0.75, 0.25, 0], ["Ge", "2b", 0.75, 0.25, 0.5], ["As", "2c", 0.25, 0.25, 0.8198]]}}, "notes_on_the_results": {"notes": ["Through its 4 As, Hf shares edges with 4 Hf and 4 Cu, and corners with 4 Hf (Hf–As–Hf 140°) and 8 Cu. Through its 4 As, Cu shares edges with 4 Hf and 4 Cu, and corners with 8 Hf and 4 Cu (Cu–As–Cu 95°). That count leaves out Ge.", "The formation energy is relative to hcp Hf, fcc Cu, diamond Ge and black As (not its usual form).", "No lower state came from starting with parallel spins.", "It has no gap, as the valence and conduction bands overlap, by at least 0.58 eV.", "With spin–orbit coupling it has no gap, as the valence and conduction bands overlap by at least 0.50 eV. Without it there is none, as they overlap by at least 0.58 eV. The two overlaps come from different k-points, so a change in them needn't all be the coupling's."]}, "run_times": {"relaxation_and_ground_state": ["The learned potential PET-MAD, first guess at the structure, which DFT may not use (8 atoms): 9 s on 4 vCPUs (Intel Xeon).", "r²SCAN single point, 6 runs (8 atoms): from 7 s (288 k-points) to 23 s (256 k-points, spin-polarised, light settings) on 4 vCPUs (Intel Xeon), summing to 78 s.", "r²SCAN relaxation (8 atoms, 294 k-points, 5 steps): 15 s on 4 vCPUs (Intel Xeon 6975P-C).", "r²SCAN single point with band energies, 4 runs (8 atoms, 324 k-points): from 6 s (bands at 51 k-points) to 75 s (bands at 549 k-points) on 4 vCPUs, summing to 2.2 min.", "r²SCAN single point with density of states (8 atoms, 128 k-points, 1,024-point k-mesh for the density of states): 13 s on 4 vCPUs (AMD EPYC 9R45).", "r²SCAN+SOC single point with density of states (8 atoms, 128 k-points, 1,024-point k-mesh for the density of states): 2.2 min on 4 vCPUs (AMD EPYC 9R45).", "r²SCAN+SOC single point with band energies (8 atoms, 128 k-points, bands at 12 k-points): 64 s on 4 vCPUs (AMD EPYC 7R43).", "Together these used 30 vCPU-minutes."]}}